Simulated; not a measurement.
{"fragment": "Co(iPr-dad)2", "formula": "CoC16H32N4", "covered_by": "I*, 6 in the cell, or 4.0 a nm²", "abbreviations": {"iPr-dad": "1,4-diisopropyl-1,4-diazabutadiene, C8H16N2"}, "face": "CoSi₂(111)", "about": "Part of a network of reactions for the thermal atomic layer deposition of CoSi2 on itself. The slab was cut from the crystal at rev-vdW-DF2's lattice (a = 5.349 Å), and is 10.7 Å thick, with its lowest 50% of atoms held and Si outermost. In rev-vdW-DF2 it had the lowest surface energy of 18 endings of 9 low-index faces that aren't polar, each in its smallest cell, at chemical potentials midway between those of the film's equilibria with its two neighbouring solids. In rev-vdW-DF2's tests of this slab with Cl, CO and an adatom, a finer k-mesh than the energies' moved an energy of adsorption by up to 0.02 eV (1.6%), a wider cell (where the site was the same) by 0.01 eV (1.2%), and more held layers by 0.09 eV (7.5%), where the percentages are of those energies' mean size.", "method": "Plane-wave PAW DFT in our DFT code. rev-vdW-DF2 made the structures and vibrations, from starts that learned potentials proposed, and r²SCAN+rVV10, optB88-vdW and RPBE are single points on those structures. optB88-vdW is close kin to rev-vdW-DF2, so their agreement shows little. RPBE has no dispersion, so it binds large fragments too weakly, to the slab and to each other. A star marks what is adsorbed. Energies are electronic, with no zero-point energy unless they say so. PET-MAD ran with D3 dispersion. The slab is Co48Si96, with its lowest 72 atoms held, in a cell of 1.49 nm² by 35 Å, with a dipole correction. Its k-mesh is 2×2 shifted for structures and 3×3 shifted for energies, which are extrapolated from a Gaussian smearing of 0.2 eV. Each energy had a search for lower electronic states. rev-vdW-DF2's also tested for a magnet, and the other methods have spin only where it found one. In a bond or a structure the slab's atoms are marked (s) and the layer's (l), and z is from the slab's highest atom under the layer alone. Atoms count as bonded within 1.22 times the sum of their covalent radii plus 0.1 Å, and hollows of different stacking aren't told apart. Wavenumbers are with the slab held still, so by the reduced mass the stretch of a bond to one of its atoms is too low, by up to about half where that atom is much the lighter. The layer is held still too, so the stretch of a heavy atom's bond to one of its light atoms can be several times too low. The layer's copies are spectators, and whatever the equation names is added to them. Every structure has that same count, which stay whole on the slab but are arranged anew, and its energy is taken against the layer alone, as its own search arranged it, which needn't be the lowest way. What is added can squeeze the spectators into the rest of a small cell, which can cost more than on a wide face at this coverage. Only a metal atom that is added, bare or in a complex, may bond to spectators, and not if one of its ligands is their like. Any other bond to one counts as another species, and so as another step. Whether such a layer would form, or last at a process's temperature, isn't tested here.", "the_layer_alone_in_rev-vdW-DF2": {"copies_by_their_bonds": {"I to 1 Co and 1 Si": 6}}, "known_errors": ["Against 9 binding energies of H, O and small molecules on Ru, Rh and Ir, derived from measurements, the mean absolute error was 0.33 eV (29% of the mean size) in rev-vdW-DF2, 0.49 (43%) in r²SCAN+rVV10, 0.33 (29%) in optB88-vdW and 0.29 (25%) in RPBE. In rev-vdW-DF2, all of them were too strong. RPBE's error is mostly that of NH₃ and two alkanes, which it binds too weakly or not at all. In rev-vdW-DF2, 7 differences between them of over 0.2 eV (0.61 on average) were 25% off, and 100% had the right sign. So rev-vdW-DF2 missed our pass mark (0.2 eV and 25%, with differences under 50% off and 85% right in sign). Trends between faces are barely tested. No measured case had a halogen, a precursor or a large ligand, or was on Mo or a compound.", "In all 26 whole reactions that were checked against tabulated enthalpies (of metal halides, carbonyls and RuO₄), all four methods put the way from the gaseous precursor to the film too far uphill, by a mean 1.6 to 1.9 eV a molecule (47% to 57% of the mean size). Their spread doesn't show this error, and how it's shared among the steps is unknown.", "That check is of clean faces. Among spectators only two values were checked, water's binding among O on Ru and CO's barrier to burning among O on Rh (with 0.44 of a layer, against the measured 0.5), and the mean absolute error was 0.18 eV (20% of the mean size) in rev-vdW-DF2, 0.33 (37%) in r²SCAN+rVV10, 0.18 (21%) in optB88-vdW and 0.27 (30%) in RPBE. These are too few for a pass.", "A lower arrangement may exist. A fragment that is no step's reactant has seldom had such a start.", "Of 161 random states and tops on covered faces, a search twice as long from another seed found one lower by over 0.1 eV for 29 (18%), by 1.12 eV at most, and only a higher one for 25. It found one for 1 of the 2 that had none.", "In 14 random cases with no spin in the narrower cells, VASP's r²SCAN+rVV10 gave the saddles' heights over their two ends within 0.008 eV of this program's on average (1.0% of their mean size), and 0.04 eV at worst."], "search": "The learned potential PET-MAD relaxed 56 starts, and then 32 changes to the lowest. The starts brought the free molecule down onto the layer or into a hole in it, or took its poses from the clean face, so a lower form may lie behind a barrier. Another learned potential relaxed the lowest again. DFT relaxed 4 of the proposed structures.", "reaction": "Co(iPr-dad)2(g) → Co(iPr-dad)2*", "its_energy_eV": {"covered": {"rev-vdW-DF2": -1.31, "r²SCAN+rVV10": -0.93, "optB88-vdW": -1.67, "RPBE": 0.78, "range": "2.45 eV, 209% of their mean size (0.74 eV without RPBE)", "signs": "differ, but only by RPBE's"}, "clean": {"rev-vdW-DF2": -1.5, "r²SCAN+rVV10": -1.44, "optB88-vdW": -1.7, "RPBE": 0.4}}, "rise_from_the_clean_face_eV": {"rev-vdW-DF2": 0.19, "r²SCAN+rVV10": 0.51, "optB88-vdW": 0.04, "RPBE": 0.37, "range": "0.47 eV, 169% of their mean size (0.47 eV without RPBE)", "signs": "agree"}, "in_rev-vdW-DF2": {"bonded": "it lies clear of the slab; Co to a spectator's I", "bonded_on_the_clean_face": "no bond to the slab", "bonds_to_the_slab_Å": "none, and the nearest contact is 3.17 Å", "own_bonds_Å": {"C2–C6": 1.53, "C6–C8": 1.53, "Co1–N12": 1.92, "C6–N12": 1.48, "N12–C13": 1.33, "C13–C15": 1.4, "Co1–N17": 1.87, "C15–N17": 1.34, "N17–C18": 1.48, "C18–C20": 1.53, "C18–C24": 1.53, "C28–C32": 1.53, "C32–C34": 1.53, "Co1–N38": 1.87, "C32–N38": 1.48, "N38–C39": 1.32, "C39–C41": 1.41, "Co1–N43": 1.92, "C41–N43": 1.32, "N43–C44": 1.49, "C44–C46": 1.53, "C44–C50": 1.52}, "bader_charge_e": 0.35, "bader_charges_e": {"Co1": 0.94, "C2": 0.02, "C6": 0.33, "C8": 0.01, "N12": -1.05, "C13": 0.48, "C15": 0.44, "N17": -1.03, "C18": 0.35, "C20": 0.02, "C24": 0.03, "C28": 0.03, "C32": 0.34, "C34": 0.01, "N38": -1.04, "C39": 0.5, "C41": 0.51, "N43": -1.04, "C44": 0.31, "C46": 0.02, "C50": 0.02}, "work_function_eV": {"the_layer_alone": 4.58, "with_it": 3.58}, "wavenumbers_cm-1": "30 36 37 40 52 58 70 71 81 91 97 110 122 124 128 140 152 167 194 204 213 217 221 229 246 247 250 255 264 266 290 307 314 317 319 365 386 393 397 407 427 448 473 502 514 527 528 555 586 602 616 680 693 733 767 820 826 838 852 854 866 901 902 903 905 919 921 924 927 935 939 996 1013 1063 1069 1084 1098 1101 1109 1110 1115 1122 1142 1148 1154 1155 1160 1218 1238 1251 1274 1285 1297 1301 1302 1320 1328 1340 1341 1342 1350 1358 1361 1362 1368 1370 1384 1422 1424 1425 1428 1429 1430 1432 1435 1440 1442 1445 1447 1448 1448 1452 1458 1461 1473 1487 1503 2867 2931 2934 2938 2939 2940 2942 2944 2951 2959 2963 2997 3000 3001 3004 3004 3007 3009 3012 3017 3017 3019 3020 3020 3021 3031 3039 3056 3064 3075 3103 3108", "to_the_nearest_spectators_Å": ["Co1–I(l) 2.69", "H10–I(l) 3.07", "H53–I(l) 3.11"], "structure_Å": "Co1 0.00 0.00 5.06; C2 1.35 3.99 4.97; H3 1.39 4.77 4.19; H4 2.17 4.18 5.67; H5 0.40 4.11 5.51; C6 1.46 2.61 4.30; H7 0.69 2.55 3.52; C8 2.83 2.43 3.64; H9 3.64 2.57 4.38; H10 2.97 3.17 2.84; H11 2.93 1.42 3.21; N12 1.19 1.50 5.24; C13 1.94 1.44 6.34; H14 2.68 2.21 6.57; C15 1.72 0.32 7.14; H16 2.18 0.20 8.13; N17 0.86 -0.56 6.62; C18 0.36 -1.63 7.51; H19 -0.04 -2.40 6.85; C20 1.44 -2.26 8.39; H21 2.31 -2.55 7.79; H22 1.03 -3.17 8.86; H23 1.77 -1.60 9.19; C24 -0.81 -1.09 8.35; H25 -1.24 -1.89 8.96; H26 -0.47 -0.28 9.01; H27 -1.60 -0.68 7.69; C28 -1.77 2.56 6.68; H29 -2.54 2.05 7.29; H30 -0.78 2.25 7.03; H31 -1.88 3.65 6.84; C32 -1.97 2.23 5.20; H33 -1.20 2.76 4.62; C34 -3.33 2.69 4.69; H35 -3.49 2.40 3.64; H36 -4.16 2.30 5.29; H37 -3.38 3.79 4.74; N38 -1.69 0.80 4.99; C39 -2.69 -0.05 4.83; H40 -3.74 0.26 4.79; C41 -2.29 -1.40 4.65; H42 -3.00 -2.18 4.37; N43 -0.99 -1.61 4.74; C44 -0.49 -2.95 4.33; H45 -0.78 -3.06 3.26; C46 -1.16 -4.09 5.11; H47 -0.83 -5.05 4.69; H48 -2.26 -4.07 5.05; H49 -0.88 -4.07 6.17; C50 1.02 -3.08 4.40; H51 1.39 -3.13 5.44; H52 1.33 -4.00 3.88; H53 1.52 -2.23 3.91; I(l) 0.29 0.03 2.39; I(l) 3.64 6.07 2.09; I(l) 3.98 -1.74 2.07"}, "run_times": ["a search for a fragment's layers with the learned potential PET-MAD (158 atoms): 3,680 s on 16 vCPUs (AMD EPYC).", "anneals by molecular dynamics, and relaxations with a learned potential, and not DFT (150 atoms): 153 s on one shared H100.", "relaxations with a learned potential, and not DFT, 2 runs (150 to 203 atoms): 2 to 6 s each on one shared H100.", "rev-vdW-DF2 relaxation of a slab in our DFT code, 8 runs (150 to 203 atoms): 108 to 3,276 s each on 16 vCPUs (AMD EPYC).", "rev-vdW-DF2 single point on a slab in our DFT code, with a search for lower electronic states, 3 runs (150 atoms): 81 to 1,124 s each on 16 vCPUs (AMD EPYC).", "a search for a fragment's poses with the learned potential PET-MAD (197 atoms): 2,518 s on 16 vCPUs (AMD EPYC).", "a search for a fragment's poses among spectators with the learned potential PET-MAD (203 atoms): 1,219 s on 16 vCPUs (AMD EPYC).", "r²SCAN+rVV10 single point on a slab in our DFT code, with a search for lower electronic states (150 atoms): 535 s on 16 vCPUs (AMD EPYC).", "optB88-vdW single point on a slab in our DFT code, with a search for lower electronic states (150 atoms): 151 s on 16 vCPUs (AMD EPYC).", "RPBE single point on a slab in our DFT code, with a search for lower electronic states (150 atoms): 109 s on 16 vCPUs (AMD EPYC).", "rev-vdW-DF2 single point on a slab in our DFT code, with a search for lower electronic states (203 atoms): 541 s on 32 vCPUs (AMD EPYC).", "rev-vdW-DF2 force constants of an adsorbate by finite differences in our DFT code, 9 runs (203 atoms): 1,639 to 2,373 s each on 16 vCPUs (AMD EPYC).", "r²SCAN+rVV10 single point on a slab in our DFT code, with a search for lower electronic states (203 atoms): 494 s on 32 vCPUs (Intel Xeon).", "optB88-vdW single point on a slab in our DFT code, with a search for lower electronic states (203 atoms): 97 s on 32 vCPUs (AMD EPYC).", "RPBE single point on a slab in our DFT code, with a search for lower electronic states (203 atoms): 102 s on 32 vCPUs (Intel Xeon)."]}